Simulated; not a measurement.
{"material": "amorphous SiO₂/largely crystalline HfO₂ with an oxide layer of 50% P and 50% Tc", "family": "dipole layers between amorphous silica and largely crystalline hafnia", "design": {"dopant": "P", "codopant": "Tc", "share": 50}, "added_cations_1e14_per_cm2": {"P": 3.63, "Tc": 3.63}, "method": "Learned potentials made this structure. NEP89 quenched the two films, and PET-MAD relaxed them, and then, with every mass set to 25 u, melted the middle of the stack at 5000 K, held it at 3200 K for 4.5 ps, cooled it to 1400 K in 9 ps and then to 100 K, and relaxed it. r²SCAN at 500 eV (PAW, Γ point, dipole correction) then relaxed it for up to 12 steps, towards 0.12 eV/Å. Atoms tagged 0 stayed where the potentials put them, and those tagged 2 moved as one body. The undoped stacks' and crystalline oxides' values were calculated beforehand in the DFT code, with the same PAW files. A threshold shift is the vacuum step of a blank, which is the same stack with a layer of HfO₂, less this stack's. In trials with P alone, no chain of bonds joined the silica to the hafnia in 3 of 16 cells. The shift of such a cell is that of two separate faces with the oxide between them, and not of a bonded gate stack. In trials with Tc alone, no chain of bonds joined the silica to the hafnia in 8 of 11 cells. The shift of such a cell is that of two separate faces with the oxide between them, and not of a bonded gate stack.", "check_against_measurements": "This method missed its check: for six elements, differences between mean shifts were 0.32 V off, where 0.25 was allowed and predicting no change gives 0.44. That supports a large change's direction, and not its size. The other quantities are unchecked. No measured shift was compared for P. No measured shift was compared for Tc.", "limits": "There is no silicon channel, gate metal or fixed charge, and the layer was put at the interface by hand. The potentials have no explicit long-range electrostatics. PET-MAD's energies favour large dipoles more than r²SCAN's do, so it probably exaggerates differences between layers. The slab's free faces can set its gap. The melt's height is fixed by an assumed volume for each oxide, which the added thickness mostly repeats.", "note": "This is one small glass. Its step scatters from glass to glass by 0.6 to 1.2 V, depending on the layer, so only the mean of many is a prediction. A state's shares are as the DFT code divides it among the atoms, and another division would give other shares.", "zero_of_the_shifts": "The blank only adds HfO₂ to HfO₂, which should shift nothing, yet its vacuum step lies 0.26 ± 0.05 V from that of the stack with no layer, for an unknown cause. So the zero of these shifts is unsure by about that much, and those from the blank were mostly more negative than the measured ones.", "left_out_of_the_mean_because": "the gap was under 0.2 eV", "r2SCAN": {"vacuum_step_hafnia_less_silica_eV": -2.425, "slab_gap_eV": 0.079, "highest_filled_state_shares": {"O": 0.97, "Si": 0.03, "Hf": 0.0, "Tc": 0.0, "P": 0.0}, "lowest_empty_state_shares": {"O": 0.48, "Si": 0.0, "Hf": 0.03, "Tc": 0.48, "P": 0.0}, "threshold_shift_V": 1.323, "largest_force_left_eV_per_angstrom": 0.637, "dopants": {"P": {"effective_coordination_number": 3.89, "oxygen_bond_angstrom": 1.536, "share_of_its_oxygens_on_Si": 0.0, "share_of_its_oxygens_on_Hf": 0.88}, "Tc": {"effective_coordination_number": 3.93, "oxygen_bond_angstrom": 1.734, "share_of_its_oxygens_on_Si": 0.0, "share_of_its_oxygens_on_Hf": 0.5}}, "Si_O_Si_bridges": 48, "oxygens_on_one_Si": 0, "O_O_bonds": 0}, "structure_from_the_learned_potentials": {"cell_angstrom": [10.5, 10.5, 31.0], "elements": "O Si O Si O O Si Si O Si O Si O O O O Si O O O O Si Si O O O Si O O O O O Si O O O O Si O O O O Si O O Si Si Si O O O Si O O Si O O O O O O Si Si O O O O O Si Si Si Si O O O O O Hf O Hf O Hf O O O O Hf O O O Hf O O O Hf Hf O O O O O Hf O O O Hf O O O O O Hf Hf Hf Hf Hf Hf O O Hf O O O O Hf Hf O Hf O O Hf O Hf O O O O Hf Hf Hf O O O O O O O Tc O O O O O O Tc O O O O O O P O P P O O O O O Tc O Tc O O P", "tags": "11000111100000111010100001100110101010001001010000001100100111111111110012121112111122121221121111122122122212211212212221221212222211112212121111111111111111111111111111111111", "positions_angstrom": [[4.717, 6.984, 16.033], [7.018, 2.263, 11.026], [5.775, 4.204, 5.342], [0.482, 7.724, 5.986], [7.397, 4.171, 7.352], [2.79, 3.76, 9.772], [5.582, 10.433, 10.524], [3.674, 8.924, 12.06], [6.979, 3.513, 12.032], [7.151, 4.893, 5.906], [1.87, 5.605, 8.221], [2.647, 4.184, 8.231], [4.549, 8.046, 6.244], [10.038, 4.964, 7.217], [7.058, 2.639, 9.445], [7.047, 5.305, 10.22], [6.284, 6.592, 9.636], [0.224, 9.252, 5.441], [7.486, 7.7, 9.56], [6.677, 8.81, 7.356], [5.671, 1.395, 11.199], [1.114, 0.074, 5.894], [10.056, 5.0, 5.586], [2.691, 8.866, 8.147], [0.391, 0.531, 7.262], [1.207, 4.778, 11.707], [2.614, 3.979, 11.382], [0.072, 7.45, 7.561], [1.223, 1.496, 5.113], [10.222, 5.791, 9.745], [0.439, 1.092, 11.949], [8.544, 4.627, 5.082], [2.987, 9.662, 9.512], [0.797, 4.043, 5.106], [2.644, 2.433, 11.937], [3.434, 2.932, 5.397], [6.969, 10.183, 9.73], [5.918, 7.465, 6.875], [4.088, 4.281, 7.496], [10.306, 6.548, 5.104], [3.9, 7.513, 12.861], [8.363, 1.619, 7.447], [0.286, 5.98, 8.242], [9.887, 3.304, 10.719], [2.669, 10.062, 5.947], [7.338, 5.067, 11.812], [9.507, 0.617, 8.07], [7.537, 9.067, 8.702], [5.611, 6.534, 8.167], [2.092, 7.518, 5.934], [8.942, 9.605, 8.174], [4.738, 3.371, 6.3], [8.309, 1.4, 11.509], [9.95, 1.074, 9.524], [7.131, 2.637, 7.837], [1.788, 3.089, 7.359], [8.948, 5.358, 12.031], [5.706, 2.26, 7.07], [6.842, 6.506, 5.938], [6.234, 5.913, 12.682], [4.486, 10.267, 9.346], [9.798, 1.706, 10.979], [4.711, 6.262, 12.132], [5.051, 6.867, 10.636], [3.814, 4.923, 11.915], [2.902, 8.538, 10.675], [2.807, 10.249, 12.564], [2.15, 0.438, 10.099], [2.043, 0.928, 11.68], [10.2, 4.844, 11.083], [1.808, 2.898, 5.722], [3.081, 8.616, 6.581], [3.84, 8.234, 21.291], [2.083, 8.992, 25.914], [1.33, 8.066, 21.663], [5.583, 8.99, 25.91], [3.422, 5.197, 20.057], [0.405, 1.186, 21.67], [6.357, 8.916, 20.058], [3.834, 2.592, 25.477], [6.907, 0.236, 17.022], [9.087, 6.13, 18.501], [2.222, 3.34, 18.939], [4.259, 1.753, 17.975], [3.836, 4.062, 24.086], [7.336, 4.06, 24.095], [3.572, 7.927, 17.355], [2.092, 6.549, 25.859], [2.237, 8.5, 19.087], [0.333, 4.065, 24.098], [7.333, 2.588, 25.481], [2.102, 5.374, 22.213], [5.046, 0.903, 15.122], [9.083, 6.548, 25.866], [4.003, 1.38, 21.693], [1.503, 4.145, 20.532], [9.895, 7.987, 18.434], [5.637, 0.147, 22.173], [2.072, 2.48, 21.672], [2.087, 3.74, 25.906], [7.338, 1.335, 23.895], [8.269, 2.581, 19.796], [3.842, 6.59, 23.9], [0.326, 1.339, 23.9], [8.243, 4.86, 19.811], [5.586, 5.179, 24.383], [0.331, 9.31, 24.101], [7.336, 6.588, 23.904], [8.789, 2.828, 17.76], [3.832, 9.31, 24.094], [9.082, 3.739, 25.914], [7.293, 4.956, 21.578], [4.168, 3.639, 18.816], [3.835, 7.841, 25.487], [3.938, 6.164, 21.688], [0.333, 7.843, 25.494], [9.084, 5.18, 24.39], [9.658, 2.267, 14.819], [5.585, 1.296, 25.846], [7.334, 7.84, 25.491], [3.832, 1.335, 23.895], [9.12, 5.28, 22.337], [7.336, 9.307, 24.096], [5.585, 6.546, 25.86], [0.468, 9.592, 18.212], [0.332, 2.592, 25.484], [9.232, 0.169, 22.296], [5.584, 10.424, 24.377], [0.336, 6.591, 23.909], [9.082, 8.991, 25.918], [2.082, 10.427, 24.383], [5.581, 3.738, 25.907], [10.18, 6.889, 21.76], [3.578, 0.202, 19.884], [2.26, 0.003, 22.159], [10.199, 2.729, 20.582], [2.082, 1.3, 25.851], [9.082, 10.428, 24.384], [7.51, 9.916, 21.411], [2.087, 5.181, 24.384], [8.715, 8.108, 21.452], [9.08, 1.297, 25.858], [5.392, 5.015, 22.358], [4.666, 2.749, 20.569], [7.329, 7.17, 18.564], [1.416, 0.75, 14.831], [1.193, 6.357, 14.489], [2.399, 9.144, 20.777], [1.178, 2.862, 16.519], [2.617, 6.136, 16.755], [1.549, 8.439, 16.615], [4.216, 9.823, 17.551], [0.717, 10.277, 20.167], [6.536, 3.312, 18.442], [0.618, 6.963, 15.924], [2.065, 0.466, 17.889], [5.191, 9.448, 11.743], [6.983, 2.958, 15.951], [7.627, 0.514, 14.421], [7.9, 5.048, 17.044], [6.054, 6.502, 20.645], [6.187, 7.526, 19.484], [0.022, 5.698, 16.979], [3.947, 5.582, 16.011], [3.523, 0.482, 18.277], [4.579, 4.687, 17.106], [7.272, 3.056, 21.4], [3.784, 4.996, 14.681], [10.07, 0.368, 16.985], [0.164, 5.807, 20.086], [6.629, 1.111, 15.621], [8.023, 0.645, 19.997], [0.339, 1.591, 15.814], [9.72, 7.759, 15.472], [4.823, 7.417, 18.791], [7.538, 3.598, 17.278]]}, "structure_after_r2SCAN": {"cell_angstrom": [10.5, 10.5, 31.0], "elements": "O Si O Si O O Si Si O Si O Si O O O O Si O O O O Si Si O O O Si O O O O O Si O O O O Si O O O O Si O O Si Si Si O O O Si O O Si O O O O O O Si Si O O O O O Si Si Si Si O O O O O Hf O Hf O Hf O O O O Hf O O O Hf O O O Hf Hf O O O O O Hf O O O Hf O O O O O Hf Hf Hf Hf Hf Hf O O Hf O O O O Hf Hf O Hf O O Hf O Hf O O O O Hf Hf Hf O O O O O O O Tc O O O O O O Tc O O O O O O P O P P O O O O O Tc O Tc O O P", "tags": "11000111100000111010100001100110101010001001010000001100100111111111110012121112111122121221121111122122122212211212212221221212222211112212121111111111111111111111111111111111", "positions_angstrom": [[5.117, 7.327, 16.154], [7.028, 2.265, 11.022], [5.775, 4.204, 5.342], [0.482, 7.724, 5.986], [7.397, 4.171, 7.352], [2.806, 3.78, 9.783], [5.589, 10.443, 10.511], [3.683, 8.928, 12.045], [6.978, 3.523, 12.025], [7.151, 4.893, 5.906], [1.87, 5.605, 8.221], [2.647, 4.184, 8.231], [4.549, 8.046, 6.244], [10.038, 4.964, 7.217], [7.066, 2.648, 9.447], [7.058, 5.308, 10.206], [6.281, 6.59, 9.63], [0.224, 9.252, 5.441], [7.47, 7.707, 9.571], [6.677, 8.81, 7.356], [5.681, 1.398, 11.198], [1.114, 0.074, 5.894], [10.056, 5.0, 5.586], [2.691, 8.866, 8.147], [0.391, 0.531, 7.262], [1.211, 4.78, 11.722], [2.62, 3.986, 11.386], [0.072, 7.45, 7.561], [1.223, 1.496, 5.113], [10.224, 5.794, 9.747], [0.448, 1.096, 11.955], [8.544, 4.627, 5.082], [2.988, 9.669, 9.501], [0.797, 4.043, 5.106], [2.649, 2.44, 11.944], [3.434, 2.932, 5.397], [6.972, 10.189, 9.725], [5.918, 7.465, 6.875], [4.088, 4.281, 7.496], [10.306, 6.548, 5.104], [3.928, 7.528, 12.861], [8.363, 1.619, 7.447], [0.286, 5.98, 8.242], [9.921, 3.3, 10.694], [2.669, 10.062, 5.947], [7.349, 5.07, 11.789], [9.507, 0.617, 8.07], [7.537, 9.067, 8.702], [5.611, 6.534, 8.167], [2.092, 7.518, 5.934], [8.942, 9.605, 8.174], [4.738, 3.371, 6.3], [8.328, 1.417, 11.505], [9.964, 1.055, 9.525], [7.131, 2.637, 7.837], [1.788, 3.089, 7.359], [8.958, 5.338, 12.023], [5.706, 2.26, 7.07], [6.842, 6.506, 5.938], [6.251, 5.918, 12.673], [4.486, 10.272, 9.344], [9.815, 1.707, 10.963], [4.72, 6.261, 12.133], [5.038, 6.836, 10.631], [3.808, 4.918, 11.991], [2.911, 8.545, 10.669], [2.808, 10.249, 12.575], [2.159, 0.443, 10.104], [2.052, 0.934, 11.676], [10.212, 4.839, 11.069], [1.808, 2.898, 5.722], [3.081, 8.616, 6.581], [4.316, 8.643, 21.514], [2.602, 9.34, 26.129], [1.808, 8.471, 21.886], [6.102, 9.338, 26.125], [3.933, 5.585, 20.283], [0.894, 1.567, 21.888], [6.825, 9.291, 20.322], [4.353, 2.94, 25.691], [7.143, 0.721, 16.639], [9.583, 6.547, 18.696], [2.696, 3.75, 19.131], [4.774, 2.139, 18.29], [4.355, 4.41, 24.3], [7.855, 4.409, 24.309], [4.084, 8.337, 17.486], [2.611, 6.897, 26.074], [2.762, 8.871, 19.359], [0.852, 4.413, 24.313], [7.852, 2.936, 25.696], [2.623, 5.75, 22.426], [4.913, 1.858, 15.487], [9.602, 6.896, 26.081], [4.515, 1.773, 21.921], [2.005, 4.516, 20.738], [10.456, 8.38, 18.697], [6.146, 0.53, 22.378], [2.555, 2.826, 21.875], [2.606, 4.089, 26.121], [7.856, 1.684, 24.11], [8.769, 2.968, 19.96], [4.361, 6.938, 24.115], [0.845, 1.687, 24.115], [8.774, 5.25, 20.006], [6.105, 5.527, 24.597], [0.85, 9.658, 24.316], [7.855, 6.936, 24.119], [9.056, 3.179, 17.888], [4.351, 9.658, 24.309], [9.6, 4.087, 26.129], [7.8, 5.329, 21.763], [4.661, 4.054, 19.032], [4.354, 8.189, 25.702], [4.47, 6.518, 21.914], [0.852, 8.192, 25.709], [9.602, 5.528, 24.605], [9.536, 2.407, 15.087], [6.104, 1.644, 26.061], [7.853, 8.188, 25.705], [4.351, 1.683, 24.11], [9.627, 5.612, 22.542], [7.855, 9.656, 24.311], [6.104, 6.894, 26.075], [0.96, 10.009, 18.401], [0.851, 2.94, 25.699], [9.756, 0.505, 22.501], [6.104, 10.772, 24.592], [0.855, 6.939, 24.124], [9.6, 9.34, 26.133], [2.601, 10.776, 24.598], [6.1, 4.086, 26.122], [10.675, 7.211, 21.986], [4.039, 0.566, 20.134], [2.785, 0.342, 22.379], [10.682, 3.077, 20.778], [2.601, 1.648, 26.066], [9.601, 10.776, 24.599], [8.016, 10.309, 21.631], [2.606, 5.529, 24.599], [9.236, 8.438, 21.658], [9.599, 1.645, 26.072], [5.904, 5.371, 22.566], [5.129, 3.163, 20.828], [7.847, 7.612, 18.8], [1.42, 1.079, 14.992], [1.628, 6.924, 14.669], [2.874, 9.511, 21.011], [1.186, 3.287, 16.567], [3.004, 6.594, 16.96], [2.077, 8.935, 16.878], [4.665, 10.235, 17.78], [1.26, 10.639, 20.4], [6.904, 3.851, 18.691], [1.07, 7.489, 16.122], [2.533, 0.914, 18.162], [5.194, 9.453, 11.728], [7.191, 3.596, 16.157], [7.126, 1.454, 14.01], [8.338, 5.503, 17.293], [6.522, 6.866, 20.824], [6.673, 7.923, 19.692], [0.398, 6.174, 17.084], [4.283, 5.955, 16.182], [3.995, 0.887, 18.531], [4.907, 5.084, 17.297], [7.767, 3.44, 21.559], [4.054, 5.333, 14.883], [10.386, 0.751, 17.345], [0.687, 6.181, 20.306], [6.589, 1.88, 15.538], [8.509, 1.035, 20.211], [0.376, 1.932, 15.995], [10.248, 8.433, 15.719], [5.33, 7.83, 18.95], [7.864, 4.081, 17.48]]}, "run_times": ["melt and quench of 2 cells with the learned potential PET-MAD, 64 runs (176 atoms): 3,109 to 8,227 s each on 4 vCPUs (AMD EPYC, Intel Xeon).", "r²SCAN relaxation, 126 runs (176 atoms): 161 to 2,006 s each on 16 vCPUs (AMD EPYC, Intel Xeon).", "HSE06 single point, 3 runs (176 atoms): 823 to 1,023 s each on 16 vCPUs (AMD EPYC)."]}